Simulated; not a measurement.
{"formula": "BaYCuTe3", "space_group": "Cmcm", "property": "point defect", "of": {"defect": "Te vacancy", "site": ["Te", "8f", 0, 0.3625, 0.5613]}, "method": {"name": "DD-RSH-CAM supercell at one k-point, with the atoms held where r²SCAN+rVV10 left them after a search in PBEsol, and corrected for its size", "program": "VASP 6.6.1, with our DFT code for the band gap and the permittivities, our DFT code for the step to the valence-band top, and pydefect 0.10.1 for the correction", "known_error": "Seven anion vacancies' levels were 0.2 eV from measured ones on average. Any check of this hybrid's levels against measurement, here or in the notes, used r²SCAN's step from the supercell's highest filled level to the valence-band top. None was repeated with the hybrid's own step, which is used here. That step is calculated in our DFT code, and is taken to be the same in VASP."}, "notes": ["Only the nearest neighbours are listed, so longer bonds may be left out.", "The remaining notes are on the crystal's structure and ground state.", "r²SCAN+rVV10 puts Cu's and Ag's filled d levels too high, so such a compound's gap is typically 0.6 to 1.1 eV too narrow, and can close.", "With spin–orbit coupling a gap in r²SCAN+rVV10 is usually too narrow, so it needn't be nearer the real one than the gap without."], "caution": "Some of these results are doubtful; see the notes after them.", "structure": {"cell": {"a": 4.41, "b": 14.79, "c": 11.355}, "sites": [["Ba", "4c", 0, 0.2507, 0.25], ["Y", "4a", 0, 0, 0], ["Cu", "4c", 0, 0.5334, 0.25], ["Te", "4c", 0, 0.9306, 0.25], ["Te", "8f", 0, 0.3625, 0.5613]], "relaxed_in": "r²SCAN+rVV10", "starting_structure": "a measured one from the Crystallography Open Database"}, "values": {"host_band_gap_eV": 1.36, "stable_charges": [2, 0], "further_charges_may_be_stable": true, "transition_levels": [{"charges": "+2/0", "above_valence_band_eV": 0.98, "below_conduction_band_eV": 0.38}]}, "ground_state": {"method": "r²SCAN+rVV10", "program": "our DFT code", "energy_above_hull_meV_per_atom": 0, "magnetic_order": "none"}, "notes_on_the_results": {"notes": ["Charges from +2 to 0 were calculated, in a supercell of 48 atoms whose images lie 9.9 Å apart. There, at one mean-value k-point, away from Γ, VASP relaxed eight defect structures with PBEsol, and then, with r²SCAN+rVV10, the best at each charge that the defect held. A relaxation stops, often at its first step in the second functional, once it is predicted to gain under 4 meV more in the first or 8 meV in the second, and that gain is counted. One that runs out of steps may have up to 50 meV left. The size correction (after Kumagai and Oba) uses a static permittivity of 13.5 to 17.6 by axis. Of two sites it is on the one that is lowest at a charge of +2, by 0.41 eV in PBEsol. Its other charges were started only there, and on another site its levels may differ.", "VASP then ran DD-RSH-CAM on two of the defect's structures and on the perfect cell, with the atoms held. Those are the states that were stable in r²SCAN or might become so, and the hybrid hasn't tested any other charge. The valence-band top is the perfect cell's highest level, moved by DD-RSH-CAM's own step from its k-point to the true top, and the gap of 1.4 eV is DD-RSH-CAM's by our DFT code. These values leave out spin–orbit coupling, which narrows the ground state's gap by 0.19 eV. The step from the perfect cell's highest filled level to the valence-band top is 0.36 eV, by two DD-RSH-CAM runs in our DFT code on r²SCAN+rVV10's structures: the perfect supercell at its one k-point, and the crystal's own cell on a k-mesh. Having only one k-point shifts that level, usually downwards through the exact exchange, and counting the step from it cancels that error. DD-RSH-CAM's share of exact exchange falls from 100% at short range to 12% at long range, which is the inverse of the crystal's electronic permittivity, and is half way between at 0.4 Å. In our tests DD-RSH-CAM gives Cu₂O its measured gap, but makes those of CuCl, CuBr and CuI 0.5 to 0.8 eV too wide.", "As the Fermi level rises through the gap, the defect's charge goes from +2 to 0. (+2/0) lies 0.98 eV above the valence-band top and 0.38 eV below the conduction-band bottom. It takes more than one electron at once (negative U), and there the charge +1 lies 0.26 eV higher by a hydrogen-like estimate. No negative state was found to be stable in the gap.", "Counting from the valence-band top, the study from r²SCAN+rVV10's energies, in HSE06's gap of 1.2 eV, has (+2/0) at 0.74 eV. That puts (+2/0) 0.43 eV below HSE06's conduction-band bottom.", "At a charge of +2, one Cu atom nearby moves 1.4 Å away from the site, and then has 4 Te at 2.57 to 2.82 Å and 2 Y at 2.95 Å. At a charge of 0, its nearest Cu (at first 2.64 Å away) moves about 0.7 Å inwards, and its 2 nearest Y (at first 3.08 Å away) move about 0.05 Å inwards.", "No run was made at a negative charge, since the search stops where PBEsol shows no level of the defect's own for more electrons, so such a state isn't ruled out."]}, "run_times": {"this_property": ["Our DFT code, r²SCAN DFPT permittivity and Born charges with their ground state (12 atoms, 80 k-points, 605-point k-mesh for the density and further k-points of its own for the field's response): 2.6 min on 16 vCPUs (AMD EPYC).", "Our DFT code, RPA@r²SCAN dielectric matrix at one q-point with its ground state (12 atoms, 3 k-points, 1,545 empty bands, 150 eV screening cutoff): 56 s on 16 vCPUs (AMD EPYC).", "Our DFT code, DD-RSH-CAM single point (12 atoms, 48 k-points): 2.6 min on 16 vCPUs (AMD EPYC).", "Our DFT code, DD-RSH-CAM's screened stand-in single point with band energies (12 atoms, 48 k-points, bands at 1 k-point): 4.0 min on 16 vCPUs (AMD EPYC).", "Our DFT code, r²SCAN single point, 2 runs (12 atoms): 10 s (24 k-points) and 18 s (120 k-points) on 4 vCPUs (AMD EPYC).", "Our DFT code, r²SCAN single point with band energies (12 atoms, 80 k-points, bands at 82 k-points): 15 s on 16 vCPUs (AMD EPYC).", "Our DFT code, r²SCAN single point with band energies (12 atoms, 80 k-points, bands at 17 k-points): 11 s on 4 vCPUs (AMD EPYC).", "Our DFT code, HSE06 single point with band energies (12 atoms, 48 k-points, bands at 1 k-point): 3.0 min on 16 vCPUs (AMD EPYC).", "Our DFT code, HSE06 single point (12 atoms, 48 k-points): 2.6 min on 16 vCPUs (AMD EPYC).", "Our DFT code, r²SCAN single point with band energies (12 atoms, 81 k-points, bands at 4 k-points): 20 s on 4 vCPUs (AMD EPYC).", "Our DFT code, r²SCAN DFPT Γ-point phonons, permittivity and Born charges with their ground state (12 atoms, 80 k-points, 605-point k-mesh for the density and further k-points of its own for the field's response): 2.7 min on 16 vCPUs (AMD EPYC).", "pydefect, finite-size charge corrections, 7 runs: 2 to 3 s each on 4 vCPUs, summing to 18 s.", "Our DFT code, DD-RSH-CAM single point of the perfect supercell for the step to the valence-band top (48 atoms, 1 k-point): 70 s on 16 vCPUs (Intel Xeon).", "Our DFT code, DD-RSH-CAM single point with band edges for the step to the valence-band top (12 atoms, 72 k-points): 1.8 min on 16 vCPUs (Intel Xeon).", "Its runs, timed or not, include those on the perfect crystal, and the semilocal search for the defect's structures."]}}